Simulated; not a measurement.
{"fragment": "NH2", "formula": "H2N", "covered_by": "acac*, 4 in the cell, or 2.3 a nm²", "abbreviations": {"acac": "acetylacetonate, C5H7O2"}, "face": "Mo(110)", "about": "Part of a network of reactions for the thermal atomic layer deposition of Mo on itself. The slab was cut from the crystal at rev-vdW-DF2's lattice (a = 3.149 Å), and is 6.7 Å thick, with its lowest 50% of atoms held. In rev-vdW-DF2's tests of this slab with Cl, CO and an adatom, a finer k-mesh than the energies' moved an energy of adsorption by up to 0.03 eV (1.5%), a wider cell (where the site was the same) by 0.02 eV (0.8%), and more held layers by 0.02 eV (0.9%), where the percentages are of those energies' mean size. ", "method": "Plane-wave PAW DFT in our DFT code. rev-vdW-DF2 made the structures and vibrations, from starts that learned potentials proposed, and r²SCAN+rVV10, optB88-vdW and RPBE are single points on those structures. optB88-vdW is close kin to rev-vdW-DF2, so their agreement shows little. RPBE has no dispersion, so it binds large fragments too weakly, to the slab and to each other. A star marks what is adsorbed. Energies are electronic, with no zero-point energy unless they say so. PET-MAD ran with D3 dispersion. The slab is Mo100, with its lowest 50 atoms held, in a cell of 1.75 nm² by 25 Å, with a dipole correction. Its k-mesh is 2×2 shifted for structures and 3×3 for energies, which are extrapolated from a Gaussian smearing of 0.2 eV. Each energy had a search for lower electronic states. rev-vdW-DF2's also tested for a magnet, and the other methods have spin only where it found one. In a bond or a structure the slab's atoms are marked (s) and the layer's (l), and z is from the slab's highest atom under the layer alone. Atoms count as bonded within 1.22 times the sum of their covalent radii plus 0.1 Å, and hollows of different stacking aren't told apart. Wavenumbers are with the slab held still, so by the reduced mass the stretch of a bond to one of its atoms is too low, by up to about half where that atom is much the lighter. The layer is held still too, so the stretch of a heavy atom's bond to one of its light atoms can be several times too low. The layer's copies are spectators, and whatever the equation names is added to them. Every structure has that same count, which stay whole on the slab but are arranged anew, and its energy is taken against the layer alone, as its own search arranged it, which needn't be the lowest way. What is added can squeeze the spectators into the rest of a small cell, which can cost more than on a wide face at this coverage. Only a metal atom that is added, bare or in a complex, may bond to spectators, and not if one of its ligands is their like. Any other bond to one counts as another species, and so as another step. Whether such a layer would form, or last at a process's temperature, isn't tested here.", "the_layer_alone_in_rev-vdW-DF2": {"copies_by_their_bonds": {"C to 1 Mo (×2); C to 2 Mo; O to 2 Mo (×2)": 3, "C to 2 Mo (×3); O to 2 Mo; O to 3 Mo": 1}}, "known_errors": ["Against 9 binding energies of H, O and small molecules on Ru, Rh and Ir, derived from measurements, the mean absolute error was 0.33 eV (29% of the mean size) in rev-vdW-DF2, 0.49 (43%) in r²SCAN+rVV10, 0.33 (29%) in optB88-vdW and 0.29 (25%) in RPBE. In rev-vdW-DF2, all of them were too strong. RPBE's error is mostly that of NH₃ and two alkanes, which it binds too weakly or not at all. In rev-vdW-DF2, 7 differences between them of over 0.2 eV (0.61 on average) were 25% off, and 100% had the right sign. So rev-vdW-DF2 missed our pass mark (0.2 eV and 25%, with differences under 50% off and 85% right in sign). Trends between faces are barely tested. No measured case had a halogen, a precursor or a large ligand, or was on Mo or a compound.", "That check is of clean faces. Among spectators only two values were checked, water's binding among O on Ru and CO's barrier to burning among O on Rh (with 0.44 of a layer, against the measured 0.5), and the mean absolute error was 0.18 eV (20% of the mean size) in rev-vdW-DF2, 0.33 (37%) in r²SCAN+rVV10, 0.18 (21%) in optB88-vdW and 0.27 (30%) in RPBE. These are too few for a pass.", "A lower arrangement may exist. A fragment that is no step's reactant has seldom had such a start.", "Of 161 random states and tops on covered faces, a search twice as long from another seed found one lower by over 0.1 eV for 29 (18%), by 1.12 eV at most, and only a higher one for 25. It found one for 1 of the 2 that had none.", "In 14 random cases with no spin in the narrower cells, VASP's r²SCAN+rVV10 gave the saddles' heights over their two ends within 0.008 eV of this program's on average (1.0% of their mean size), and 0.04 eV at worst."], "search": "The learned potential PET-MAD relaxed 69 starts, and then 32 changes to the lowest. Some were set aside, as a spectator broke up (10 starts). Another learned potential relaxed the lowest again. DFT relaxed 4 of the proposed structures.", "reaction": "NH3(g) → NH2* + 0.5 H2(g)", "its_energy_eV": {"covered": {"rev-vdW-DF2": -1.07, "r²SCAN+rVV10": -1.15, "optB88-vdW": -1.09, "RPBE": -0.43, "range": "0.72 eV, 77% of their mean size (0.08 eV without RPBE)", "signs": "agree"}, "clean": {"rev-vdW-DF2": -1.24, "r²SCAN+rVV10": -1.3, "optB88-vdW": -1.27, "RPBE": -0.73}}, "rise_from_the_clean_face_eV": {"rev-vdW-DF2": 0.17, "r²SCAN+rVV10": 0.15, "optB88-vdW": 0.18, "RPBE": 0.3, "range": "0.15 eV, 75% of their mean size (0.03 eV without RPBE)", "signs": "agree"}, "in_rev-vdW-DF2": {"bonded": "N to 2 Mo", "bonded_on_the_clean_face": "N to 2 Mo", "bonds_to_the_slab_Å": {"N1–Mo(s)": [2.17, 2.18]}, "own_bonds_Å": {"N1–H2": 1.02, "N1–H3": 1.02}, "bader_charge_e": -0.52, "bader_charges_e": {"N1": -1.2, "H2": 0.34, "H3": 0.34}, "work_function_eV": {"the_layer_alone": 3.71, "with_it": 3.59}, "wavenumbers_cm-1": "172 300 474 602 644 679 1469 3324 3410", "to_the_nearest_spectators_Å": ["H2–H(l) 2.10", "H3–C(l) 2.73", "H2–H(l) 3.19"], "structure_Å": "N1 0.00 0.00 1.66; H2 0.09 -0.80 2.30; H3 -0.04 0.86 2.22; Mo(s) -1.34 -0.08 -0.06; Mo(s) 1.33 -0.14 -0.04; H(l) 0.03 -2.39 3.67; C(l) -2.43 1.63 3.30; H(l) 3.14 -1.53 2.88"}, "notes": ["Some of the clean face's values are from a cell of another width."], "run_times": ["a search for a fragment's layers with the learned potential PET-MAD (212 atoms): 4,289 s on 16 vCPUs (AMD EPYC).", "anneals by molecular dynamics, and relaxations with a learned potential, and not DFT (156 atoms): 136 s on one shared H100.", "relaxations with a learned potential, and not DFT, 2 runs (156 to 159 atoms): 1 to 3 s each on one shared H100.", "rev-vdW-DF2 relaxation of a slab in our DFT code, 9 runs (156 to 159 atoms): 338 to 811 s each on 16 vCPUs (AMD EPYC, Intel Xeon).", "a run of our DFT code that needed more memory, 4 runs (156 to 159 atoms): 304 to 1,232 s each on 16 vCPUs (AMD EPYC, Intel Xeon).", "rev-vdW-DF2 single point on a slab in our DFT code, with a search for lower electronic states, 4 runs (156 to 159 atoms): 301 to 517 s each on 32 vCPUs (AMD EPYC, Intel Xeon).", "a search for a fragment's poses with the learned potential PET-MAD (103 atoms): 84 s on 16 vCPUs (AMD EPYC).", "a search for a fragment's poses among spectators with the learned potential PET-MAD (159 atoms): 885 s on 16 vCPUs (Intel Xeon).", "r²SCAN+rVV10 single point on a slab in our DFT code, with a search for lower electronic states, 3 runs (156 to 159 atoms): 258 to 533 s each on 16 vCPUs (AMD EPYC, Intel Xeon).", "optB88-vdW single point on a slab in our DFT code, with a search for lower electronic states, 3 runs (156 to 159 atoms): 179 to 444 s each on 16 vCPUs (AMD EPYC, Intel Xeon).", "RPBE single point on a slab in our DFT code, with a search for lower electronic states, 3 runs (156 to 159 atoms): 149 to 162 s each on 16 vCPUs (AMD EPYC, Intel Xeon).", "rev-vdW-DF2 single point on a slab in our DFT code, with a search for lower electronic states, 2 runs (156 atoms): 78 to 186 s each on 16 vCPUs (AMD EPYC, Intel Xeon).", "rev-vdW-DF2 force constants of an adsorbate by finite differences in our DFT code (159 atoms): 2,900 s on 16 vCPUs (Intel Xeon)."]}